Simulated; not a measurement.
{"formula": "ScGe", "space_group": "Cmcm", "property": "lattice thermal conductivity", "of": {"temperature_K": 300}, "method": {"name": "the phonons' Boltzmann equation with three-phonon, four-phonon and isotope scattering but none by electrons, and wave-like tunnelling between branches, on forces from r²SCAN", "program": "The DFT code, phono3py 4.13 and FourPhonon 1.3, with our own scripts for the force constants", "known_error": "In our test on six metals, against the lattice's part in published calculations that have the electrons' scattering, three came within 15% and three were about 2 to 4 times too high, and four carbides and nitrides that we checked for their high values were 4 to 9 times too high."}, "notes": ["The conductivity is a mean over directions, for the perfect lattice as it is at 0 K, whether or not that survives to this temperature.", "The force constants were fitted to the forces in 128 randomly displaced supercells, without the long-range forces of Born charges, which need a gap.", "In r²SCAN the crystal has no gap, or one of under 0.1 eV. Heat that electrons carry, which is most of a good metal's, is left out, and so is their scattering of phonons. In our test, InAs, InSb and black phosphorus, whose calculated gaps are under 0.1 eV, came within 13% of their measured conductivities. Cu, TiC and θ-TaN came within 15% of the lattice's part in published calculations that have that scattering, but W was 4 times as high. Al was about 2 to 3.5 times as high as published even without it.", "The strongest bonds set the cubic forces' share, which says little of a loosely held atom.", "The carriers' medians are weighted by the heat that each mode carries, and that of the free path needn't be the product of the other two. These medians follow whichever modes still carry the heat, so more scattering can raise them.", "Branches are counted from the lowest at each wavevector.", "The phonons' mesh has 3,570 wavevectors, and a listed mode's share of the heat is that of all its equivalent wavevectors together. The modes nearest Γ also stand for the longer waves that the mesh misses, so their shares, and those of the lowest frequencies, depend on the mesh.", "Tunnelling between branches is in the conductivity, and is left out of the shares of the heat and of the medians. Tunnelling isn't calculated again for any figure in grains, with one isotope or without four-phonon scattering.", "The grains' walls are taken to scatter every phonon.", "The heat capacity and the diffusivity too are the vibrations' alone.", "The supercells' electrons are smeared by 0.2 eV, which weakens any anomaly that comes from the Fermi surface.", "Wavevectors q are in the reciprocal axes of the conventional cell."], "structure": {"cell": {"a": 4.013, "b": 10.085, "c": 3.767}, "sites": [["Sc", "4c", 0, 0.1364, 0.25], ["Ge", "4c", 0, 0.4102, 0.25]], "relaxed_in": "r²SCAN", "starting_structure": "a calculated one from the Materials Project"}, "values": {"conductivity_W_per_m_K": 17, "conductivity_by_axis_W_per_m_K": {"a": 19, "b": 12, "c": 20}, "isotopically_pure_conductivity_W_per_m_K": 18, "conductivity_in_100_nm_grains_W_per_m_K": 11, "lattice_thermal_diffusivity_mm2_per_s": 8.4, "isochoric_heat_capacity_MJ_per_m3_K": 2.02, "heat_carriers": {"median_free_path_nm": 39, "median_speed_km_per_s": 2.9, "median_lifetime_ps": 11, "percent_of_heat_capacity_that_carries_half_the_heat": 3.7}, "frequency_below_which_heat_is_carried_cm-1": {"50%": 96, "90%": 184}, "percent_of_heat_by_frequency_cm-1": {"0 to 25": 5, "25 to 50": 13, "50 to 75": 17, "75 to 100": 18, "100 to 125": 14, "125 to 150": 11, "150 to 175": 10, "175 to 200": 4, "200 to 225": 5, "over 225": 4}, "percent_of_heat_by_branch": {"1": 24, "2": 25, "3": 25, "4": 6, "5": 5, "6": 6, "7 to 12": 9}, "modes_that_carry_the_most_heat": [{"branch": 3, "at": "q = (1/15, 1/7, 0)", "equivalent_wavevectors": 4, "frequency_cm-1": 42, "speed_km_per_s": 5.6, "lifetime_ps": 77, "percent_of_heat": 1.4}, {"branch": 3, "at": "q = (1/15, 1/7, 1/17)", "equivalent_wavevectors": 8, "frequency_cm-1": 55, "speed_km_per_s": 6.1, "lifetime_ps": 26, "percent_of_heat": 1.0}, {"branch": 3, "at": "q = (0, 1/7, 1/17)", "equivalent_wavevectors": 4, "frequency_cm-1": 38, "speed_km_per_s": 5.4, "lifetime_ps": 61, "percent_of_heat": 1.0}, {"branch": 3, "at": "q = (1/15, 0, 0)", "equivalent_wavevectors": 2, "frequency_cm-1": 32, "speed_km_per_s": 5.7, "lifetime_ps": 77, "percent_of_heat": 0.9}, {"branch": 1, "at": "q = (1/15, 0, 1/17)", "equivalent_wavevectors": 4, "frequency_cm-1": 22, "speed_km_per_s": 2.9, "lifetime_ps": 190, "percent_of_heat": 0.9}, {"branch": 1, "at": "q = (1/15, 0, 0)", "equivalent_wavevectors": 2, "frequency_cm-1": 19, "speed_km_per_s": 3.3, "lifetime_ps": 210, "percent_of_heat": 0.9}, {"branch": 2, "at": "q = (0, 1/7, 0)", "equivalent_wavevectors": 2, "frequency_cm-1": 15, "speed_km_per_s": 3.2, "lifetime_ps": 280, "percent_of_heat": 0.9}, {"branch": 1, "at": "q = (1/15, 1/7, 1/17)", "equivalent_wavevectors": 8, "frequency_cm-1": 26, "speed_km_per_s": 2.8, "lifetime_ps": 100, "percent_of_heat": 0.9}], "heat_capacity_weighted_anharmonic_linewidth_percent_of_frequency": 0.51, "cubic_forces_at_classical_thermal_displacements_percent_of_harmonic": 14, "four_phonon_percent_of_heat_carrying_phonons_scattering": 9, "tunnelling_percent_of_conductivity": 1}, "ground_state": {"method": "r²SCAN", "program": "dft", "energy_above_hull_meV_per_atom": 0, "magnetic_order": "none"}, "notes_on_the_results": {"notes": ["The conductivity would be 13% higher without four-phonon scattering, and 3% lower in the relaxation-time approximation.", "Our own correction for the longest sound waves, which phono3py's mesh samples poorly, gives 5% of the conductivity.", "A separate calculation of its harmonic spectrum, by frozen waves, found no imaginary mode at its own wavevectors."]}, "run_times": {"this_property": ["Drawing of randomly displaced supercells: 1 s on 4 vCPUs (AMD EPYC).", "r²SCAN single point, 120 runs: from 7 s (20 atoms, 45 k-points) to 65 s (32 atoms, 72 k-points) on 16 vCPUs, summing to 45 min.", "r²SCAN single point, 12 runs (16 atoms): from 24 s (48 k-points) to 47 s (60 k-points) on 4 vCPUs (AMD EPYC), summing to 6.8 min.", "phono3py and FourPhonon, phonon Boltzmann transport with three-phonon scattering and randomly sampled four-phonon processes, after a fit of force constants to given forces (4 atoms, 3,570 three-phonon q-points): 5.5 min on 16 vCPUs (Intel Xeon).", "Together these used 14 vCPU-hours."]}}